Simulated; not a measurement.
{"formula": "Ti6CO2", "space_group": "Pnnm", "property": "Bader charges", "method": {"name": "r²SCAN, with Bader's analysis of the density", "program": "our DFT code", "known_error": "In our tests on over 100 crystals, our DFT code's and VASP's mean charges of an element differed by 0.01 e in the median, and by about 0.3 e at most, in perchlorates, where our DFT code's match a calculation with all the electrons."}, "notes": ["Sites are numbered by element in the order of the structure's list, and are given only where an element's atoms differ by 0.05 e or more.", "A Bader charge is not an oxidation state: in a salt it's usually smaller, and in an alloy it also counts how the atoms share the space.", "Our own script averages the atoms' charges, and gives any maximum of the density on a bond between two like atoms of a non-metal or metalloid to those atoms.", "Electrons between the atoms, as in an electride, count as an atom's unless the density has a maximum there."], "values": {"mean_charges_e": {"Ti": 0.85, "C": -2.17, "O": -1.48}, "charges_of_unlike_sites_e": {"Ti1": 0.8, "Ti2": 0.88}, "mean_basin_volumes_Å3": {"Ti": 13.1, "C": 13.3, "O": 9.9}}, "structure": {"cell": {"a": 4.769, "b": 5.206, "c": 8.977}, "sites": [["Ti", "4g", 0.2527, 0.33, 0], ["Ti", "8h", 0.2474, 0.3319, 0.333], ["C", "2a", 0, 0, 0], ["O", "4f", 0, 0.5, 0.1632]], "relaxed_in": "r²SCAN", "starting_structure": "a calculated one from the Alexandria database"}, "ground_state": {"method": "r²SCAN", "program": "our DFT code", "energy_above_hull_meV_per_atom": 30, "magnetic_order": "none"}, "run_times": {"this_property": ["Our DFT code, r²SCAN single point with Bader charges (18 atoms, 392 k-points): 27 s on 16 vCPUs (AMD EPYC)."]}}